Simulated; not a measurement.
{"formula": "Li3Ni2H7", "space_group": "I4/mmm", "property": "electric field gradients and quadrupole couplings", "method": {"name": "r²SCAN", "program": "our DFT code", "known_error": "In our tests on 74 crystals, none a known magnet or with a U, 83 quadrupole couplings lay typically 10% from the measured ones, but small ones can be far off, and in four salts with nearly degenerate d orbitals Fe's Mössbauer splittings were mostly 1.6 to 3 times too large."}, "notes": ["The gradients are for atoms at rest. Vzz is the tensor's principal value of largest size. A coupling is the size of eQVzz/h, for the isotope's tabulated quadrupole moment Q (Stone, IAEA, INDC(NDS)-0833, 2021). A site's number counts its element's sites in the structure's order.", "The gradient at Ni is less sure than the known error says. In our repeats of gradients over 0.3 × 10²¹ V/m² that passed our other checks, our DFT code's and VASP's sizes differed by over a quarter at 17 of 48 sites of Ni and 12 of 44 of Ir, against 4% of all others.", "The gradients are those of the magnetic state, whose order, uneven filling of the orbitals or slight distortion can give a site a gradient or an asymmetry that the structure's symmetry forbids. Where it makes a site's atoms differ, the largest is given. An NQR line leaves out the hyperfine field of that order, which would split it.", "Our tests had no ²H.", "The remaining notes are on the crystal's structure and ground state.", "r²SCAN can give a metal moments that are too large, or that the real one lacks, and can choose the wrong order."], "caution": "Some of these results are doubtful; see the notes after them.", "values": {"sites": {"Li1": {"Vzz_1e21_V_per_m2": 0.0}, "Li2": {"Vzz_1e21_V_per_m2": 0.0}, "Ni": {"Vzz_1e21_V_per_m2": -0.99, "asymmetry": 0.03, "isotope": "61Ni", "quadrupole_coupling_size_MHz": 3.87, "highest_NQR_line_MHz": 1.93}, "H1": {"Vzz_1e21_V_per_m2": 1.27, "asymmetry": 0.0, "isotope": "2H", "quadrupole_coupling_size_MHz": 0.088, "highest_NQR_line_MHz": 0.066}, "H2": {"Vzz_1e21_V_per_m2": 0.92, "asymmetry": 0.0, "isotope": "2H", "quadrupole_coupling_size_MHz": 0.063, "highest_NQR_line_MHz": 0.047}, "H3": {"Vzz_1e21_V_per_m2": 1.19, "asymmetry": 0.04, "isotope": "2H", "quadrupole_coupling_size_MHz": 0.082, "highest_NQR_line_MHz": 0.062}}}, "structure": {"cell": {"a": 3.245, "c": 16.255}, "sites": [["Li", "2a", 0, 0, 0], ["Li", "4e", 0, 0, 0.182], ["Ni", "4e", 0, 0, 0.4002], ["H", "2b", 0, 0, 0.5], ["H", "4e", 0, 0, 0.3022], ["H", "8g", 0, 0.5, 0.0969]], "relaxed_in": "r²SCAN", "starting_structure": "a calculated one from the Alexandria database"}, "ground_state": {"method": "r²SCAN", "program": "our DFT code", "energy_above_hull_meV_per_atom": 0, "magnetic_order": "antiferromagnetic"}, "notes_on_the_results": {"notes": ["At Li1 and Li2, Vzz is under 0.005 in size, and is counted as zero.", "At Ni, H1, H2 and H3, a coarser mesh of k-points may change the gradient by up to a quarter, or by 0.04 × 10²¹ V/m² where it is small.", "The remaining notes are on the crystal's structure and ground state.", "The ground state's bands, in r²SCAN, touch or overlap only slightly, and that functional can close a real gap."]}, "run_times": {"this_property": ["Our DFT code, r²SCAN single point with electric field gradients, 2 runs (24 atoms, spin-polarised): 30 s (540 k-points) and 54 s (1,050 k-points) on 16 vCPUs (Intel Xeon)."]}}